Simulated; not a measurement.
{"formula": "CaTi4N6", "space_group": "Cmcm", "property": "elastic stiffness", "method": {"name": "r²SCAN, from the stresses under strains of about 1% with the atoms relaxed, at 0 K", "program": "dft", "known_error": "In our tests of r²SCAN on semiconductors and insulators without moments, the bulk modulus was typically 6% from the measured one (167 crystals), and the shear modulus 4%, mostly too high (57)."}, "notes": ["The constants are the independent ones, in Voigt's notation, with x along a and y in the plane of a and b.", "The first three moduli are a polycrystal's, as Hill's means of Reuss's and Voigt's bounds, and they give the sound speeds and the Debye temperature. The hydrostatic bulk modulus is a single crystal's, in the limit of zero pressure. The minimum conductivity is Cahill's estimate of what vibrations alone would carry in the same solid fully disordered, at high temperature, and isn't the crystal's.", "An elastically stable crystal can still have unstable vibrations."], "values": {"bulk_modulus_GPa": 215, "shear_modulus_GPa": 137, "young_modulus_GPa": 338, "poisson_ratio": 0.24, "elastically_stable": true, "elastic_constants_GPa": {"C11": 507, "C12": 100, "C13": 123, "C22": 437, "C23": 130, "C33": 309, "C44": 135, "C55": 122, "C66": 139}, "density_g_per_cm3": 4.49, "hydrostatic_bulk_modulus_GPa": 211, "bulk_modulus_bounds_GPa": [211, 218], "shear_modulus_bounds_GPa": [134, 139], "universal_anisotropy_index": 0.22, "bulk_over_shear_modulus": 1.57, "young_moduli_along_x_y_z_GPa": [452, 377, 252], "linear_compressibilities_along_x_y_z_per_TPa": [1.17, 1.36, 2.2], "longitudinal_sound_speed_km_per_s": 9.4, "transverse_sound_speed_km_per_s": 5.51, "mean_sound_speed_km_per_s": 6.11, "debye_temperature_K": 828, "minimum_lattice_thermal_conductivity_W_per_m_K": 2.4}, "structure": {"cell": {"a": 2.992, "b": 9.951, "c": 15.671}, "sites": [["Ca", "4c", 0, 0.1512, 0.25], ["Ti", "8f", 0, 0.1045, 0.6378], ["Ti", "8f", 0, 0.3702, 0.5493], ["N", "4a", 0, 0, 0], ["N", "4c", 0, 0.8326, 0.25], ["N", "8f", 0, 0.2629, 0.0818], ["N", "8f", 0, 0.4726, 0.6516]], "relaxed_in": "r²SCAN", "starting_structure": "a calculated one from the Alexandria database"}, "ground_state": {"method": "r²SCAN", "program": "dft", "energy_above_hull_meV_per_atom": 0, "magnetic_order": "none"}, "notes_on_the_results": {"notes": ["The remaining notes are on the crystal's structure and ground state.", "At its size, the gap in r²SCAN is typically 20 to 40% too narrow, by our tests, and can be under half the real one."]}, "run_times": {"this_property": ["r²SCAN relaxation in a fixed cell for the elastic constants, 7 runs (22 atoms, 216 k-points): from 22 s (2 steps) to 50 s (5 steps) on 16 vCPUs (AMD EPYC), summing to 4.4 min."]}}